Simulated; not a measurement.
{"formula": "Sr2MnTaO6", "space_group": "P2_1/c", "property": "lattice thermal conductivity", "of": {"temperature_K": 600}, "method": {"name": "the phonons' Boltzmann equation with three-phonon, four-phonon and isotope scattering but none by spins, and wave-like tunnelling between branches, on forces from r²SCAN+U", "program": "The DFT code, phono3py 4.13 and FourPhonon 1.3, with our own scripts for the force constants", "known_error": "In our test of r²SCAN near 300 K on 7 crystals with such strongly damped phonons, it was typically a factor of 1.4 from the measured value, and mostly too low. None of those was a metal or a magnet, or held hydrogen."}, "notes": ["The crystal is taken as perfectly ordered, and any mixing of its elements on one kind of site, as in a solid solution, would usually lower the conductivity, and greatly if their masses differ widely.", "The conductivity is a mean over directions, for the perfect lattice as it is at 0 K, whether or not that survives to this temperature.", "The force constants were fitted to the forces in 36 randomly displaced supercells, with Born charges found by perturbation theory with PBEsol+U, on the crystal as relaxed in that, with a U of 3.9 eV on Mn.", "The strongest bonds set the cubic forces' share, which says little of a loosely held atom.", "The carriers' medians are weighted by the heat that each mode carries, and that of the free path needn't be the product of the other two. These medians follow whichever modes still carry the heat, so more scattering can raise them.", "Branches are counted from the lowest at each wavevector.", "The phonons' mesh has 405 wavevectors, and a listed mode's share of the heat is that of all its equivalent wavevectors together. The modes nearest Γ also stand for the longer waves that the mesh misses, so their shares, and those of the lowest frequencies, depend on the mesh. The four-phonon rates are sampled at random, so the lifetime and share of a mode that is scattered mostly that way can be far off.", "Tunnelling between branches is in the conductivity, and is left out of the shares of the heat and of the medians.", "An element's sites are numbered in the order in which the structure lists them.", "The heat capacity and the diffusivity too are the vibrations' alone.", "Wavevectors q are in the reciprocal axes of the conventional cell.", "The values leave out spin–orbit coupling.", "The remaining notes are on the crystal's structure and ground state.", "In our tests on oxides, the gap in r²SCAN with a U missed measured ones by 0.5 eV on average, and was about as often too wide as too narrow.", "r²SCAN+U can choose the wrong magnetic order, or give one to a crystal that really has none."], "caution": "Some of these results are doubtful; see the notes after them.", "values": {"conductivity_W_per_m_K": 2.1, "conductivity_by_axis_W_per_m_K": {"a": 2.1, "b": 2.2, "c": 2.0}, "isotopically_pure_conductivity_W_per_m_K": 2.1, "conductivity_in_100_nm_grains_W_per_m_K": 2.0, "conductivity_by_axis_within_one_100_nm_grain_W_per_m_K": {"a": 2.0, "b": 2.0, "c": 1.9}, "frequency_below_which_heat_is_carried_in_100_nm_grains_cm-1": {"50%": 82, "90%": 381}, "percent_of_heat_by_the_lowest_three_branches_in_100_nm_grains": 50, "lattice_thermal_diffusivity_mm2_per_s": 0.68, "isochoric_heat_capacity_MJ_per_m3_K": 3.1, "heat_carriers": {"median_free_path_nm": 4.6, "median_speed_km_per_s": 2.7, "median_lifetime_ps": 1.7, "percent_of_heat_capacity_that_carries_half_the_heat": 1.1}, "frequency_below_which_heat_is_carried_cm-1": {"50%": 70, "90%": 360}, "percent_of_heat_by_frequency_cm-1": {"0 to 100": 61, "100 to 200": 16, "200 to 300": 8, "300 to 400": 7, "400 to 500": 2, "500 to 600": 4, "over 600": 2}, "percent_of_heat_by_branch": {"1": 17, "2": 24, "3": 14, "4": 2, "5": 3, "6": 1, "7 to 60": 39}, "modes_that_carry_the_most_heat": [{"branch": 3, "at": "q = (0, 1/9, 1/5)", "equivalent_wavevectors": 4, "frequency_cm-1": 63, "speed_km_per_s": 5.8, "lifetime_ps": 4.4, "percent_of_heat": 2.9}, {"branch": 2, "at": "q = (0, 1/9, 0)", "equivalent_wavevectors": 2, "frequency_cm-1": 26, "speed_km_per_s": 3.8, "lifetime_ps": 16, "percent_of_heat": 2.5}, {"branch": 3, "at": "q = (0, 1/9, 0)", "equivalent_wavevectors": 2, "frequency_cm-1": 45, "speed_km_per_s": 6.3, "lifetime_ps": 5.7, "percent_of_heat": 2.5}, {"branch": 2, "at": "q = (0, 0, 1/5)", "equivalent_wavevectors": 2, "frequency_cm-1": 29, "speed_km_per_s": 3.5, "lifetime_ps": 15, "percent_of_heat": 2.3}, {"branch": 2, "at": "q = (1/9, 1/9, 0)", "equivalent_wavevectors": 4, "frequency_cm-1": 37, "speed_km_per_s": 3.3, "lifetime_ps": 9.4, "percent_of_heat": 2.0}, {"branch": 3, "at": "q = (1/9, 0, 0)", "equivalent_wavevectors": 2, "frequency_cm-1": 49, "speed_km_per_s": 5.8, "lifetime_ps": 4.7, "percent_of_heat": 1.9}, {"branch": 2, "at": "q = (1/9, 1/9, −1/5)", "equivalent_wavevectors": 4, "frequency_cm-1": 38, "speed_km_per_s": 3.5, "lifetime_ps": 7.9, "percent_of_heat": 1.9}, {"branch": 2, "at": "q = (0, 1/9, 1/5)", "equivalent_wavevectors": 4, "frequency_cm-1": 37, "speed_km_per_s": 3.4, "lifetime_ps": 7.8, "percent_of_heat": 1.8}], "heat_capacity_weighted_anharmonic_linewidth_percent_of_frequency": 6.4, "cubic_forces_at_classical_thermal_displacements_percent_of_harmonic": 20, "four_phonon_percent_of_heat_carrying_phonons_scattering": 18, "tunnelling_percent_of_conductivity": 39}, "structure": {"cell": {"a": 5.486, "b": 5.477, "c": 9.963, "beta": 123.06}, "sites": [["Sr", "4e", 0.2449, 0.0116, 0.7494], ["Mn", "2a", 0, 0, 0], ["Ta", "2d", 0.5, 0, 0.5], ["O", "4e", 0.1988, 0.2269, 0.4795], ["O", "4e", 0.2524, 0.7192, 0.4793], ["O", "4e", 0.3064, 0.0034, 0.2657]], "relaxed_in": "r²SCAN+U (U = 1.7 eV on Mn)", "starting_structure": "a calculated one from the Open Quantum Materials Database"}, "ground_state": {"method": "r²SCAN+U", "program": "dft", "energy_above_hull_meV_per_atom": 0, "magnetic_order": "antiferromagnetic"}, "notes_on_the_results": {"notes": ["The forces are those of the antiferromagnetic state that was calculated, at 0 K. Its spins or orbitals then have less symmetry than the crystal, so the fit averages the force constants over their domains, and misses the harmonic forces by 0.8%. Heat that the spins carry is left out, and so is their scattering of phonons. That scattering would lower the lattice's part, above all where the spins are disordered. In our test at 300 K, MnF₂, MnO and MnTe, and NiO and Fe₂O₃ with a U, came out at 0.7 to 1.4 times their measured conductivities, but Cr₂O₃ at 3.4 times.", "The conductivity would be 15% higher without four-phonon scattering, and unchanged in the relaxation-time approximation.", "Our own correction for the longest sound waves, which phono3py's mesh samples poorly, gives 8% of the conductivity.", "The grains' walls are taken to scatter every phonon. The conductivity in grains includes 0.82 W/(m K) of tunnelling, which was calculated again with the walls' scattering added to the modes' widths. The values by axis within one grain include tunnelling.", "Tunnelling isn't calculated again for the mean values without four-phonon scattering and with one isotope of each element, but is held at 0.82 W/(m K).", "By the fitted force constants, the lowest optical mode at Γ is 73 cm⁻¹, with 83% of its kinetic energy on O (38% on O3 and 25% on O2) and 17% on Sr; and the lowest mode of the waves that double the cell, at q = (0, 0, 1/2), is 61 cm⁻¹, moving the atoms mostly along b, with 43% of its kinetic energy on Sr, 34% on Ta and 15% on O. A mode can be low because its atoms are heavy, so these shares needn't show which atom is held most loosely.", "At 600 K its phonons are strongly damped. Heat then also shifts their frequencies, which is left out, and can change the value by a third or more.", "A separate calculation of its harmonic spectrum, by frozen waves, found no imaginary mode at its own wavevectors.", "The remaining notes are on the crystal's structure and ground state.", "In rougher runs, whose k-points may differ, another magnetic order lies only 1.4 meV per Mn above the one that is given, and has a gap in r²SCAN+U that is about 0.8 eV wider."]}, "run_times": {"this_property": ["Drawing of randomly displaced supercells: 3 s on 4 vCPUs (AMD EPYC).", "r²SCAN+U single point, 40 runs (spin-polarised): from 46 s (120 atoms, 4 k-points) to 4.4 min (200 atoms, 2×2×2 k-mesh) on 16 vCPUs, summing to 83 min.", "PBEsol+U single point, 3 runs (40 atoms, spin-polarised): from 15 s (24 k-points) to 50 s (90 k-points) on 16 vCPUs (AMD EPYC), summing to 85 s.", "PBEsol+U search for the lowest filling of the orbitals (40 atoms, 8 k-points, spin-polarised, light settings): 25 s on 4 vCPUs (AMD EPYC).", "PBEsol+U relaxation (40 atoms, 24 k-points, spin-polarised, 7 steps): 27 s on 16 vCPUs (AMD EPYC).", "PBEsol+U single point with band energies, 3 runs (40 atoms, 90 k-points, spin-polarised): from 40 s (bands at 15 k-points) to 2.1 min (bands at 155 k-points) on 16 vCPUs (AMD EPYC), summing to 3.7 min.", "PBEsol+U DFPT permittivity and Born charges with their ground state (40 atoms, 48 k-points, further k-points of its own for the field's response, spin-polarised): 4.4 min on 16 vCPUs (AMD EPYC).", "phono3py and FourPhonon, phonon Boltzmann transport with three-phonon scattering and randomly sampled four-phonon processes, after a fit of force constants to given forces (20 atoms, 405 three-phonon q-points): 6.2 min on 16 vCPUs (AMD EPYC).", "Together these used 27 vCPU-hours."]}}